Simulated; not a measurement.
{"formula": "Na5Pr4Si4O16F", "space_group": "I-4", "property": "piezoelectric response", "method": {"name": "r²SCAN, from the Berry phases and stresses of strained cells, the Born charges and the vibrations at Γ, at 0 K", "program": "our DFT code", "known_error": "In our tests of r²SCAN on three crystals like wurtzite, d₃₃ was 2 to 20% from the measured one, and a soft crystal's coefficients, or those whose electrons' and atoms' parts largely cancel, can be much further off; none of those tests used our PAW files with 4f in the core."}, "notes": ["The coefficients are the independent ones of one domain, in Voigt's notation, with x along a and y in the plane of a and b. e is for a held strain, and d for a free crystal. Both change sign in the inverted crystal.", "The remaining notes are on the crystal's structure and ground state.", "Pr is calculated as trivalent, with its 4f electrons held in the core, so their moment and levels are left out. Its PAW file is pslibrary's, regenerated with an added f projector that was set by agreement with VASP.", "Pr's filled 4f level can really lie above the anions' bands, and narrow the gap greatly.", "The gap in r²SCAN is usually too narrow, unless a real 4f level lies inside it."], "values": {"largest_longitudinal_e_C_per_m2": null, "largest_longitudinal_d_pC_per_N": null, "largest_shear_d_pC_per_N": null, "size_of_hydrostatic_d_pC_per_N": null, "largest_longitudinal_g_mV_m_per_N": null, "largest_thickness_coupling_k2_percent": null, "largest_shear_thickness_coupling_k2_percent": null, "largest_clamped_film_e31f_C_per_m2": null, "largest_harvesting_figure_GPa": null, "e_C_per_m2": null, "d_pC_per_N": null}, "structure": {"cell": {"a": 12.019, "c": 5.495}, "sites": [["Na", "2a", 0, 0, 0], ["Na", "8g", 0.0885, 0.3947, 0.4839], ["Pr", "8g", 0.1177, 0.8155, 0.48], ["Si", "8g", 0.1008, 0.2478, 0.991], ["O", "8g", 0.0371, 0.2183, 0.7378], ["O", "8g", 0.0452, 0.1832, 0.22], ["O", "8g", 0.1052, 0.3825, 0.0333], ["O", "8g", 0.2018, 0.7715, 0.0493], ["F", "2b", 0, 0, 0.5]], "relaxed_in": "r²SCAN", "starting_structure": "a calculated one from the Materials Project"}, "ground_state": {"method": "r²SCAN", "program": "our DFT code", "energy_above_hull_meV_per_atom": 0, "magnetic_order_without_4f_moments": "none"}, "notes_on_the_results": {"notes": ["The numbers that follow are only as calculated, and are too unsure to count as results. A small error in the forces would change the coefficients e by more than a quarter, mostly through the vibration at 55 cm⁻¹. That vibration's kinetic energy is 56% Na, 16% O, 13% Pr and 11% F.", "Piezoelectric stress coefficients, with x along a and y in the plane of a and b: e₁₄ = −0.02, e₁₅ = −0.05, e₃₁ = 0.06 and e₃₆ = −0.20 C/m². Strain coefficients, for a free crystal, as calculated but too unsure to count: d₁₄ = −0.5, d₁₅ = −0.9, d₃₁ = 1.3 and d₃₆ = −6.2 pC/N.", "Elastic constants, with the atoms free and no field: C₁₁ = 140, C₁₂ = 83.1, C₁₃ = 68.7, C₃₃ = 149, C₄₄ = 49.0, C₆₆ = 33.5 and C₁₆ = 2.2 GPa.", "The longitudinal e is largest in size along (x, y, z) = (0.61, 0.54, 0.58), at −0.10 C/m². Of that, −0.03 comes from the electrons with the atoms held, and −0.07 from the atoms' shifts, to which the vibration at 188 cm⁻¹ (45% O, 30% Na and 23% Pr, by kinetic energy) gives −0.07.", "A plate's most nearly longitudinal thickness vibration has a coupling k² of up to 0.1%, with the plate's normal along (x, y, z) = (0.64, 0.56, 0.54). Along it, the static permittivity with the cell held is 12.4, and the stiffness against stretching is 155 GPa. A shear thickness vibration's k² is up to 0.3%, with the normal along (x, y, z) = (0.03, 0.85, 0.53). Its motion is along (x, y, z) = (0.93, 0.20, −0.31), with an e of 0.11 C/m² in size and a stiffness at zero field of 37.8 GPa. The static permittivity along that normal is 12.3.", "In a film that its substrate holds in the plane, the transverse coefficient e₃₁,f, which is the charge on its faces for a stretch in the plane, is up to 0.22 C/m² in size, with the film's normal along (x, y, z) = (0.41, 0.34, 0.84). With that normal, e₃₁,f is +0.22 C/m² for a stretch along (x, y, z) = (0.80, −0.59, −0.15), against −0.11 for one across that. Of the +0.22, +0.05 comes from the electrons with the atoms held, and +0.17 from the atoms' shifts, to which the vibration at 101 cm⁻¹ (34% Na, 29% Pr and 26% O, by kinetic energy) gives +0.12. The harvesting figure e₃₁,f²/ε is up to 0.36 GPa, with the normal along (x, y, z) = (0.51, 0.43, 0.74), where e₃₁,f is 0.21 C/m² in size and the film's relative permittivity is 14.1.", "The strain coefficients d are too unsure to count one by one, since together they would change by more than a quarter with C₁₁, C₂₂, … C₆₆ each 1 GPa stiffer and the vibrations stiffer by their likely error. Most of that change comes from the vibrations, the lowest of which is at 55 cm⁻¹. The largest longitudinal d is less sensitive, and is 1.4 pC/N in size, with the field along (x, y, z) = (0.54, 0.61, 0.58). A plate's largest voltage coefficient g is less sensitive, and is 12.6 mV m/N in size, with the field along (x, y, z) = (0.57, 0.64, 0.51). The largest shear coefficient is less sensitive, and is 6.7 pC/N in size, with the field along c. The crystal isn't polar, so an equal pressure on all sides gives no polarisation."]}, "run_times": {"this_property": ["Our DFT code, r²SCAN DFPT Γ-point phonons, permittivity and Born charges with their ground state (30 atoms, 24 k-points): 25 min on 16 vCPUs (Intel Xeon).", "Our DFT code, r²SCAN single point with Berry-phase polarisation, 5 runs (30 atoms, 5×5×5 k-mesh): 11 to 50 s each on 16 vCPUs, summing to 2.7 min.", "Together these used 7.3 vCPU-hours."]}}